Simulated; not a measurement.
{"series": "Core levels after adsorption of HexSH on the close-packed faces of bare metals", "what_changes": "the metal", "about": "These values are gathered from the members' own records, and the series may have further members that aren't given here. A pair of members is compared in the methods that have both. The methods disagree on it if two put it in opposite orders, each by more than any stated margin, and it's otherwise too close to tell if one is within that margin. Signs are counted likewise. A percentage is null where the mean size is within the margin. Agreement between methods doesn't show that they're right.", "quantities": [{"quantity": "S 2p3/2 binding energy from the Fermi level, in eV", "methods_and_checks": ["Plane-wave PAW DFT in VASP 6.6.1, as the difference of total energies with and without a core hole, corrected on a surface for the hole's periodic images. Each functional takes the same structure, which r²SCAN+rVV10 in our DFT code relaxed, mostly from a learned potential's proposal. Each element's binding energies are tied to one measured line, so the functionals' agreement on their size shows little, and it's their changes between members that test them. The runs have a frozen core, and on our test molecules r²SCAN's 2p shifts of Al, Si, P and S were on average 6 to 7% larger than all-electron PySCF's, by up to 0.6 eV, and some metals' were off by as large a share or more. A small shift whose initial- and final-state parts nearly cancel can be off by a larger one. A member with unlike atoms of an element gives the sort that its note names. Unless the quantity names an element, that atom can be of another element from one member to the next, as the one that binds comes first. Outside metals each face has its own zero, its vacuum level, so a change of binding energy between faces includes that of their potentials, and spectra wouldn't show it as it stands. Members can differ in their site and coverage, and their own records have the known errors."], "members": [{"member": "bare Cu(111)", "note": "2p3/2 of S in HexSH, bonded to H and C, and to Cu of the surface; its sort is unchecked against measurements", "r²SCAN": 163.61, "RPBE": 163.6, "PBEsol": 163.53}, {"member": "bare Mo(110)", "note": "2p3/2 of S in HexSH, bonded to H and C, and to 2 Mo of the surface; its sort is unchecked against measurements", "r²SCAN": 164.06, "RPBE": 164.02, "PBEsol": 164.03}, {"member": "bare Ru(0001)", "note": "2p3/2 of S in HexSH, bonded to H and C, and to 2 Ru of the surface; its sort is unchecked against measurements", "r²SCAN": 164.0, "RPBE": 163.97, "PBEsol": 163.96}, {"member": "bare W(110)", "note": "2p3/2 of S in HexSH, bonded to H and C, and to 2 W of the surface; its sort is unchecked against measurements", "r²SCAN": 164.1, "RPBE": 164.08, "PBEsol": 164.08}], "agreement": {"margin": 0.1, "all methods": {"on_each_member's_sign": {"agree": 4, "disagree": 0}, "on_each_pair's_order": {"agree": 3, "disagree": 0, "too_close_to_tell": 3}}, "RPBE against r²SCAN": {"on_each_member's_sign": {"agree": 4, "disagree": 0}, "on_each_pair's_order": {"agree": 3, "disagree": 0, "too_close_to_tell": 3}, "mean_difference": -0.025, "mean_absolute_difference_as_percent_of_the_mean_size": 0.0, "mean_absolute_difference_in_changes_between_members_as_percent_of_their_mean_size": 6.5}, "PBEsol against r²SCAN": {"on_each_member's_sign": {"agree": 4, "disagree": 0}, "on_each_pair's_order": {"agree": 3, "disagree": 0, "too_close_to_tell": 3}, "mean_difference": -0.0425, "mean_absolute_difference_as_percent_of_the_mean_size": 0.0, "mean_absolute_difference_in_changes_between_members_as_percent_of_their_mean_size": 12.4}}}, {"quantity": "C 1s binding energy from the Fermi level, in eV", "methods_and_checks": ["Plane-wave PAW DFT in VASP 6.6.1, as the difference of total energies with and without a core hole, corrected on a surface for the hole's periodic images. Each functional takes the same structure, which r²SCAN+rVV10 in our DFT code relaxed, mostly from a learned potential's proposal. Each element's binding energies are tied to one measured line, so the functionals' agreement on their size shows little, and it's their changes between members that test them. The runs have a frozen core, and on our test molecules r²SCAN's 2p shifts of Al, Si, P and S were on average 6 to 7% larger than all-electron PySCF's, by up to 0.6 eV, and some metals' were off by as large a share or more. A small shift whose initial- and final-state parts nearly cancel can be off by a larger one. A member with unlike atoms of an element gives the sort that its note names. Unless the quantity names an element, that atom can be of another element from one member to the next, as the one that binds comes first. Outside metals each face has its own zero, its vacuum level, so a change of binding energy between faces includes that of their potentials, and spectra wouldn't show it as it stands. Members can differ in their site and coverage, and their own records have the known errors."], "members": [{"member": "bare Cu(111)", "note": "1s of C in HexSH, bonded to 2 H, C and S; its sort is unchecked against measurements", "r²SCAN": 285.4, "RPBE": 285.36, "PBEsol": 285.34}, {"member": "bare Mo(110)", "note": "1s of C in HexSH, bonded to 2 H, C and S; its sort is unchecked against measurements", "r²SCAN": 285.18, "RPBE": 285.14, "PBEsol": 285.16}, {"member": "bare Ru(0001)", "note": "1s of C in HexSH, bonded to 2 H, C and S; its sort is unchecked against measurements", "r²SCAN": 284.96, "RPBE": 284.92, "PBEsol": 284.92}, {"member": "bare W(110)", "note": "1s of C in HexSH, bonded to 2 H, C and S; its sort is unchecked against measurements", "r²SCAN": 285.0, "RPBE": 284.99, "PBEsol": 285.0}], "agreement": {"margin": 0.1, "all methods": {"on_each_member's_sign": {"agree": 4, "disagree": 0}, "on_each_pair's_order": {"agree": 5, "disagree": 0, "too_close_to_tell": 1}}, "RPBE against r²SCAN": {"on_each_member's_sign": {"agree": 4, "disagree": 0}, "on_each_pair's_order": {"agree": 5, "disagree": 0, "too_close_to_tell": 1}, "mean_difference": -0.0325, "mean_absolute_difference_as_percent_of_the_mean_size": 0.0, "mean_absolute_difference_in_changes_between_members_as_percent_of_their_mean_size": 6.0}, "PBEsol against r²SCAN": {"on_each_member's_sign": {"agree": 4, "disagree": 0}, "on_each_pair's_order": {"agree": 5, "disagree": 0, "too_close_to_tell": 1}, "mean_difference": -0.03, "mean_absolute_difference_as_percent_of_the_mean_size": 0.0, "mean_absolute_difference_in_changes_between_members_as_percent_of_their_mean_size": 13.3}}}, {"quantity": "shift from the substrate's own line, of a surface atom that the species has changed, in eV", "methods_and_checks": ["Plane-wave PAW DFT in VASP 6.6.1, as the difference of total energies with and without a core hole, corrected on a surface for the hole's periodic images. Each functional takes the same structure, which r²SCAN+rVV10 in our DFT code relaxed, mostly from a learned potential's proposal. Each element's binding energies are tied to one measured line, so the functionals' agreement on their size shows little, and it's their changes between members that test them. The runs have a frozen core, and on our test molecules r²SCAN's 2p shifts of Al, Si, P and S were on average 6 to 7% larger than all-electron PySCF's, by up to 0.6 eV, and some metals' were off by as large a share or more. A small shift whose initial- and final-state parts nearly cancel can be off by a larger one. A member with unlike atoms of an element gives the sort that its note names. Unless the quantity names an element, that atom can be of another element from one member to the next, as the one that binds comes first. Outside metals each face has its own zero, its vacuum level, so a change of binding energy between faces includes that of their potentials, and spectra wouldn't show it as it stands. Members can differ in their site and coverage, and their own records have the known errors."], "members": [{"member": "bare Cu(111)", "note": "2p3/2 of surface Cu bonded to 9 Cu, and to S of the species; its sort is unchecked against measurements", "r²SCAN": 0.02, "RPBE": 0.02, "PBEsol": 0.01}, {"member": "bare Mo(110)", "note": "3d5/2 of surface Mo bonded to 10 Mo, and to S of the species; its sort is unchecked against measurements", "r²SCAN": -0.18, "RPBE": -0.19, "PBEsol": -0.19}, {"member": "bare Ru(0001)", "note": "3d5/2 of surface Ru bonded to 9 Ru, and to S of the species; its sort is unchecked against measurements", "r²SCAN": -0.25, "RPBE": -0.24, "PBEsol": -0.22}, {"member": "bare W(110)", "note": "4f7/2 of surface W bonded to 10 W, and to S of the species; its sort is unchecked against measurements", "r²SCAN": -0.2, "RPBE": -0.19, "PBEsol": -0.19}], "agreement": {"margin": 0.1, "all methods": {"on_each_member's_sign": {"agree": 3, "disagree": 0, "too_close_to_tell": 1}, "on_each_pair's_order": {"agree": 3, "disagree": 0, "too_close_to_tell": 3}}, "RPBE against r²SCAN": {"on_each_member's_sign": {"agree": 3, "disagree": 0, "too_close_to_tell": 1}, "on_each_pair's_order": {"agree": 3, "disagree": 0, "too_close_to_tell": 3}, "mean_difference": 0.0025, "mean_absolute_difference_as_percent_of_the_mean_size": 4.6, "mean_absolute_difference_in_changes_between_members_as_percent_of_their_mean_size": 8.4}, "PBEsol against r²SCAN": {"on_each_member's_sign": {"agree": 3, "disagree": 0, "too_close_to_tell": 1}, "on_each_pair's_order": {"agree": 3, "disagree": 0, "too_close_to_tell": 3}, "mean_difference": 0.005, "mean_absolute_difference_as_percent_of_the_mean_size": 9.2, "mean_absolute_difference_in_changes_between_members_as_percent_of_their_mean_size": 16.9}}}]}